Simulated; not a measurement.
{"formula": "Ba3YRu2O9", "space_group": "P6_3/mmc", "property": "electronic permittivity and Born charges", "method": {"name": "HSE06 perturbation theory, with the ions held, on the structure from r²SCAN, in its magnetic order", "program": "dft", "known_error": "In our tests of HSE06 on 15 magnetic insulators, beside four in which it gave no value or didn't finish, the electronic permittivity was typically 6% from the measured one, and no crystal's mean error was much over 10%, except in two compounds of Eu, whose values were 20 and 51% too high, but no tested crystal had a moment on a 4d or 5d metal."}, "notes": ["The indices and the reflectance, at normal incidence, hold well below the gap and above the vibrations, and the polarisability is by Clausius and Mossotti's relation. A single permittivity is a mean over directions, and the single index and the reflectance follow from the mean electronic permittivity. The principal indices are listed lowest first, and the birefringence is their spread.", "Tensors have x along a and y in the plane of a and b, and a Born tensor is that of the atom at its site's listed position, with a row for each direction of the field. An element's sites are numbered in the structure's order.", "The structure's stability wasn't tested in HSE06.", "The remaining notes are on the crystal's structure and ground state.", "r²SCAN can choose the wrong magnetic order, or give one to a crystal that really has none."], "caution": "Some of these results are doubtful; see the notes after them.", "structure": {"cell": {"a": 5.911, "c": 14.463}, "sites": [["Ba", "2b", 0, 0, 0.25], ["Ba", "4f", "1/3", "2/3", 0.0982], ["Y", "2a", 0, 0, 0], ["Ru", "4f", "1/3", "2/3", 0.6617], ["O", "6h", 0.5111, 0.0222, 0.25], ["O", "12k", 0.1757, 0.3514, 0.5886]], "relaxed_in": "r²SCAN", "starting_structure": "a calculated one from the Materials Project"}, "values": {"electronic_permittivity": 5.55, "refractive_index": 2.36, "principal_refractive_indices": [2.178, 2.178, 2.678], "birefringence": 0.5, "reflectance_below_the_gap": 0.163, "electronic_polarisability_Å3_per_formula_unit": 31.5, "electronic_permittivity_tensor": [[4.74, 0, 0], [0, 4.74, 0], [0, 0, 7.17]], "born_charges_e": [{"site": "Ba1", "mean": 2.4, "tensor": [[3.01, 0, 0], [0, 3.01, 0], [0, 0, 1.19]]}, {"site": "Ba2", "mean": 2.99, "tensor": [[2.89, 0, 0], [0, 2.89, 0], [0, 0, 3.19]]}, {"site": "Y", "mean": 6.17, "tensor": [[5.33, 0, 0], [0, 5.33, 0], [0, 0, 7.85]]}, {"site": "Ru", "mean": 4.46, "tensor": [[4.24, 0, 0], [0, 4.24, 0], [0, 0, 4.89]]}, {"site": "O1", "mean": -1.88, "tensor": [[-1.56, 0, 0], [0, -2.78, 0], [0, 0, -1.3]]}, {"site": "O2", "mean": -2.97, "tensor": [[-1.72, 0, 0], [0, -3.64, -1.46], [0, -2.57, -3.55]]}]}, "ground_state": {"method": "r²SCAN", "program": "dft", "energy_above_hull_meV_per_atom": 0, "magnetic_order": "antiferromagnetic"}, "notes_on_the_results": {"notes": ["Where the gap without exact exchange is narrow or closed, as it is here, HSE06's electronic permittivity can be far off.", "The remaining notes are on the crystal's structure and ground state.", "Without a U, the gap in r²SCAN of a compound with moments on an open d shell can be several times too narrow.", "The ground state leaves out spin–orbit coupling, which is strong on Ru, and can change or remove the moments, and with them the order and any gap."]}, "run_times": {"this_property": ["HSE06 single point (30 atoms, 32 k-points, spin-polarised): 2.3 min on 16 vCPUs (AMD EPYC).", "HSE06 DFPT permittivity and Born charges with their ground state (30 atoms, 32 k-points, spin-polarised): 38 min on 32 vCPUs (Intel Xeon).", "Together these used 21 vCPU-hours."]}}